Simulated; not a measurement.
{"formula": "K3Pu2O7", "space_group": "I4/mmm", "property": "relaxed structure and formation energy", "method": {"name": "r²SCAN", "program": "dft", "known_error": "On compounds of Pa to Cm in our tests, with or without rVV10, it missed over 50 measured formation enthalpies by 0.07 to 0.08 eV per atom and 147 volumes by 2.2% on average."}, "notes": ["A learned potential took the relaxation's first steps, and DFT finished it. No distortion of lower symmetry was looked for, except any that an order of spins or orbitals brings, so the crystal may be unstable against one.", "The values leave out spin–orbit coupling.", "The hull is built from a list of measured and predicted phases of these elements, in the same method. Most of those were relaxed by a learned potential and then loosely by DFT, which in a few left the potential's cell as it was.", "In our tests the cohesive energies of Th to Cm missed by up to 1 eV per atom.", "The density takes Pu's mass number as 244.", "The states at the Fermi level are averaged over about 0.1 eV.", "A label such as K1 counts that element's sites, in the structure's order.", "The formation energy is relative to bcc K, distorted δ-Pu (not its usual form, antiferromagnetic in r²SCAN, unlike the real metal) and O₂ molecules.", "Our list of phases has no other structure of this formula, so none was compared.", "A partly filled 5f shell has several states in r²SCAN, and a calculation can end in one that is up to 0.1 eV per atom above the lowest, with another gap and another ranking of the magnetic orders.", "The moments on plutonium are the spins alone, without the orbital moment, which opposes the spin and is usually as large or larger. The real moments on plutonium, and their order, may be quite different, or they may vanish.", "Plutonium has no stable isotope, so this crystal is radioactive.", "r²SCAN can give a metal moments that are too large, or that the real one lacks, and can choose the wrong order."], "structure": {"cell": {"a": 4.282, "c": 21.581}, "sites": [["K", "2a", 0, 0, 0], ["K", "4e", 0, 0, 0.1885], ["Pu", "4e", 0, 0, 0.4027], ["O", "2b", 0, 0, 0.5], ["O", "4e", 0, 0, 0.3133], ["O", "8g", 0, 0.5, 0.0957]], "relaxed_in": "r²SCAN", "before_relaxation": {"source": "a calculated one from the Alexandria database", "space_group": "I4/mmm", "cell": {"a": 4.29, "c": 21.976}, "sites": [["K", "2a", 0, 0, 0], ["K", "4e", 0, 0, 0.1899], ["Pu", "4e", 0, 0, 0.4035], ["O", "2b", 0, 0, 0.5], ["O", "4e", 0, 0, 0.3144], ["O", "8g", 0, 0.5, 0.0949]]}}, "values": {"formation_energy_eV_per_atom": -2.565, "energy_above_hull_meV_per_atom": 49, "cohesive_energy_eV_per_atom": 4.97, "band_gap_eV": 0.0, "states_at_fermi_level_per_eV_per_atom": 0.23, "unenhanced_sommerfeld_coefficient_mJ_per_K2_per_mol_of_atoms": 0.55, "density_g_per_cm3": 6.02, "volume_Å3_per_atom": 16.49, "magnetic_order": "antiferromagnetic", "kind_of_order_is_decided_in_this_method": true, "net_moment_μB_per_formula_unit": 0.0, "formation_energy_with_spin_orbit_eV_per_atom": null, "band_gap_with_spin_orbit_eV": null, "states_at_fermi_level_with_spin_orbit_per_eV_per_atom": null, "dimensions_of_bonding": 3, "is_polar": false, "nearest_neighbours_Å": {"Pu–O": 1.93, "K–O": 2.69}, "neighbours": {"K1": "12 O (8 at 2.97 and 4 at 3.03 Å) [KO₁₂ cuboctahedron]", "K2": "9 O (1 at 2.69, 4 at 2.93 and 4 at 3.03 Å)", "Pu": "6 O (1 at 1.93, 1 at 2.10 and 4 at 2.14 Å) [PuO₆ octahedron, uneven bonds]", "O1": "2 Pu at 2.10 Å (180° apart) and 4 K at 3.03 Å", "O2": "1 Pu at 1.93 Å and 5 K (1 at 2.69 and 4 at 3.03 Å)", "O3": "2 Pu at 2.14 Å (178° apart) and 4 K (2 at 2.93 and 2 at 2.97 Å)"}, "shortest_distances_of_other_pairs_Å": {"K–Pu": 3.61}, "lowest_mixture_of_other_formulas": [{"formula": "K2PuO4", "space_group": "I4/mmm", "share_of_atoms": 0.875, "formation_energy_eV_per_atom": -2.475, "structure_is_from": "the Materials Project"}, {"formula": "PuO2", "space_group": "Fm-3m", "share_of_atoms": 0.125, "formation_energy_eV_per_atom": -3.581, "structure_is_from": "the Materials Project"}], "energy_above_that_mixture_meV_per_atom": 49}, "notes_on_the_results": {"notes": ["Through its 6 O, Pu shares corners with 5 Pu (Pu–O–Pu 178 to 180°). That count leaves out K.", "A distortion to a lower symmetry strains the crystal by up to 0.2% and shifts atoms by up to 0.02 Å, which is averaged out in the structure that is given. Before that averaging, Pu has 6 O at 1.93 to 2.15 Å.", "Its electrons could fill whole bands, but these overlap the next by at least 1.12 eV. r²SCAN puts the filled 5f levels of plutonium too high and the empty ones too low, which can close a gap. Such salts are usually insulators, so the real crystal may well have a gap."]}, "run_times": {"relaxation_and_ground_state": ["The learned potential PET-OMat, first guess at the structure, which DFT may not use (12 atoms): 9 s on 4 vCPUs (AMD EPYC).", "r²SCAN single point, 16 runs: from 26 s (12 atoms, 64 k-points, spin-polarised) to 51 min (24 atoms, 240 k-points, spin-polarised) on 4 vCPUs (Intel Xeon), summing to 1.8 h.", "r²SCAN single point, 24 runs (spin-polarised): from 23 s (12 atoms, 64 k-points) to 7.9 min (24 atoms, 576 k-points) on 16 vCPUs, summing to 47 min.", "r²SCAN relaxation, 7 runs (spin-polarised): from 70 s (12 atoms, 243 k-points, 6 steps) to 11 min (24 atoms, 120 k-points, 6 steps) on 16 vCPUs (Intel Xeon), summing to 36 min.", "r²SCAN single point with band energies (12 atoms, 480 k-points, bands at 287 k-points, spin-polarised): 4.0 min on 16 vCPUs (Intel Xeon).", "r²SCAN single point with density of states (12 atoms, 110 k-points, 880-point k-mesh for the density of states, spin-polarised): 2.2 min on 16 vCPUs (Intel Xeon).", "r²SCAN+SOC single point with density of states (12 atoms, 110 k-points, 880-point k-mesh for the density of states): 9.3 min on 16 vCPUs (Intel Xeon).", "Together these used 34 vCPU-hours."]}}